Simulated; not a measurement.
{"formula": "Ni4ZnN", "space_group": "C2/c", "property": "plasma frequency and Fermi velocity", "method": {"name": "r²SCAN", "program": "The DFT code and BoltzTraP2 26.3.1", "known_error": "In our tests on 28 metals, its plasma frequencies missed the measured ones by 13% in the median and were mostly too high, most of all in the magnets Fe and FeSn, at 1.7 and 2.6 times the measured."}, "notes": ["BoltzTraP2 interpolated the bands from 1414 irreducible k-points. The sums over the Fermi surface are at 300 K, without spin–orbit coupling. The plasma frequency is Drude's, unscreened. All electrons are taken to have one mean free path λ, which isn't calculated. Correlations that make electrons heavier are left out."], "values": {"plasma_frequency_eV": 2.94, "rms_fermi_velocity_1e5_m_per_s": 2.44, "resistivity_times_mean_free_path_1e-16_ohm_m2": 15.0, "lowest_plasma_frequency_eV": 2.47, "highest_plasma_frequency_eV": 3.47, "resistivity_times_mean_free_path_along_best_axis_1e-16_ohm_m2": 11.0, "resistivity_times_mean_free_path_along_worst_axis_1e-16_ohm_m2": 20.3}, "structure": {"cell": {"a": 11.394, "b": 4.541, "c": 4.996, "beta": 105.88}, "sites": [["Ni", "8f", 0.0951, 0.0922, 0.9407], ["Ni", "8f", 0.1956, 0.4208, 0.6532], ["Zn", "4e", 0, 0.3906, 0.25], ["N", "4c", 0.25, 0.25, 0]], "relaxed_in": "r²SCAN", "starting_structure": "a calculated one from the Alexandria database"}, "ground_state": {"method": "r²SCAN", "program": "dft", "energy_above_hull_meV_per_atom": 60, "magnetic_order": "none"}, "notes_on_the_results": {"notes": ["The plasma frequency is 3.47 eV along b, 2.78 at 29° from the normal to the ab plane and 2.47 at 9° from [10−1], with a root mean square of 2.94. On their own k-mesh, these sums have 0.57 states per eV and atom at the Fermi level.", "The resistivity times λ is 11.0 × 10⁻¹⁶ Ω m² along b, 16.9 at 32° from [101] and 20.3 at 12° from [10−1], with a harmonic mean of 15.0."]}, "run_times": {"this_property": ["r²SCAN single point with band energies, 6 runs (12 atoms, 360 k-points): from 12 s (bands at 320 k-points) to 22 s (bands at 707 k-points) on 16 vCPUs, summing to 99 s.", "BoltzTraP2, band interpolation and Boltzmann transport, 3 runs (12 atoms, 7 bands): from 5 s (182 irreducible k-points) to 11 s (1,414 irreducible k-points) on 4 vCPUs (AMD EPYC), summing to 21 s.", "Together these used 28 vCPU-minutes."]}}